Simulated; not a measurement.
{"formula": "CoPdSe4", "space_group": "P2/m", "property": "relaxed structure and formation energy", "method": {"name": "r²SCAN+rVV10", "program": "dft", "known_error": "On layered crystals in our tests, it missed measured formation enthalpies by 0.08 eV per atom and volumes by 1.9% on average. Its competing phases and elements may have used one too. Put on one zero, their energies agreed within 0.13 meV per atom in nine of ten, but about one magnetic run in fifty ended in another state."}, "notes": ["A learned potential took the relaxation's first steps, and DFT finished it. No distortion of lower symmetry was looked for, except any that an order of spins or orbitals brings, so the crystal may be unstable against one.", "The hull is built from a list of measured and predicted phases of these elements, in the same method. Most of those were relaxed by a learned potential and then loosely by DFT, which in a few left the potential's cell as it was.", "In our tests the cohesive energies of 22 transition metals missed by 0.4 eV per atom on average, and a compound carries its elements' errors in proportion.", "The states at the Fermi level are averaged over about 0.1 eV.", "A label such as Se1 counts that element's sites, in the structure's order.", "Our list of phases has no other structure of this formula, so none was compared."], "structure": {"cell": {"a": 4.932, "b": 3.598, "c": 6.364, "beta": 93.55}, "sites": [["Co", "1a", 0, 0, 0], ["Pd", "1f", 0, 0.5, 0.5], ["Se", "2m", 0.2531, 0, 0.3264], ["Se", "2n", 0.2518, 0.5, 0.8643]], "relaxed_in": "r²SCAN+rVV10", "before_relaxation": {"source": "a calculated one from the Alexandria database", "space_group": "P2/m", "cell": {"a": 4.981, "b": 3.643, "c": 6.423, "beta": 91.11}, "sites": [["Co", "1a", 0, 0, 0], ["Pd", "1f", 0, 0.5, 0.5], ["Se", "2m", 0.2533, 0, 0.3151], ["Se", "2n", 0.2467, 0.5, 0.854]]}}, "values": {"formation_energy_eV_per_atom": -0.328, "energy_above_hull_meV_per_atom": 16, "cohesive_energy_eV_per_atom": 3.7, "band_gap_eV": 0.0, "states_at_fermi_level_per_eV_per_atom": 0.27, "unenhanced_sommerfeld_coefficient_mJ_per_K2_per_mol_of_atoms": 0.63, "density_g_per_cm3": 7.09, "volume_Å3_per_atom": 18.79, "magnetic_order": "none", "dimensions_of_bonding": 2, "is_polar": false, "nearest_neighbours_Å": {"Co–Se": 2.36, "Pd–Se": 2.49}, "neighbours": {"Co": "6 Se (2 at 2.36 and 4 at 2.38 Å) [CoSe₆ octahedron, angles 82 to 98°]", "Pd": "6 Se (4 at 2.49 and 2 at 2.56 Å) [PdSe₆ octahedron, angles 80 to 100°]", "Se1": "1 Co at 2.36 Å and 2 Pd at 2.49 Å", "Se2": "2 Co at 2.38 Å and 1 Pd at 2.56 Å"}, "shortest_distances_of_other_pairs_Å": {"Co–Co": 3.6, "Pd–Pd": 3.6, "Co–Pd": 3.66}, "lowest_mixture_of_other_formulas": [{"formula": "CoSe2", "space_group": "Pnnm", "share_of_atoms": 0.5, "formation_energy_eV_per_atom": -0.363, "structure_is_from": "the Materials Project"}, {"formula": "PdSe2", "space_group": "P-3m1", "share_of_atoms": 0.5, "formation_energy_eV_per_atom": -0.323, "structure_is_by_analogy": true}], "energy_above_that_mixture_meV_per_atom": 16}, "notes_on_the_results": {"notes": ["Through its 6 Se, Co shares edges with 2 Co and 4 Pd. Through its 6 Se, Pd shares edges with 4 Co and 2 Pd.", "The strongest bonds, judged by their lengths, form layers, and the shortest contact between those is Se–Se at 2.91 Å.", "The formation energy is relative to ferromagnetic fcc Co (lower in r²SCAN+rVV10 than its usual form), fcc Pd (ferromagnetic in r²SCAN+rVV10, unlike the real metal; the moments lower that metal by about 10 meV per Pd atom) and trigonal Se.", "The PdSe₂ in the mixture lies 9 meV per atom below a measured form, which is in space group Pbca (COD 1539273).", "No lower state came from starting with parallel or opposed spins."]}, "run_times": {"relaxation_and_ground_state": ["The learned potential PET-OMat, first guess at the structure, which DFT may not use (6 atoms): 9 s on 4 vCPUs (AMD EPYC).", "r²SCAN+rVV10 single point, 3 runs (6 atoms): from 10 s (384 k-points, light settings) to 14 s (80 k-points, spin-polarised) on 4 vCPUs (AMD EPYC), summing to 35 s.", "r²SCAN+rVV10 single point, 14 runs (spin-polarised, light settings): from 10 s (6 atoms, 360 k-points) to 26 s (12 atoms, 180 k-points) on 16 vCPUs (AMD EPYC), summing to 3.7 min.", "r²SCAN+rVV10 relaxation, 2 runs (6 atoms, 8 steps): 15 s (336 k-points) and 31 s (770 k-points) on 16 vCPUs (AMD EPYC).", "r²SCAN+rVV10 single point with band energies (6 atoms, 384 k-points, bands at 533 k-points): 13 s on 16 vCPUs (AMD EPYC).", "Together these used 78 vCPU-minutes."]}}